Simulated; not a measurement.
{"material": "amorphous Y₀.₇Lu₀.₃O₁.₅ on GaN", "family": "amorphous insulators on GaN and silicon carbide", "design": {"channel": "GaN", "host": "Y", "guest": "Lu", "share": 0.3, "nitrogen": 0}, "what": "one periodic stack of amorphous Y₀.₇Lu₀.₃O₁.₅ and GaN(0001), with two interfaces", "formula": "Ga120Lu12Y28H18N120O69", "method": "Quenched from the melt with the learned potential PET-MAD, and partly relaxed in r²SCAN with the channel's inner planes held. The barriers use this stack's line-up, HSE06 edges for the channel, and dielectric-dependent PBE0 edges for the vibrating glass. The channel is two mirrored halves, whose backs are capped with hydrogen and face each other across a gap.", "check_against_measurements": {"summary": "Barriers for holes were compared with 18 photoemission values from three groups, mostly of simple oxides on GaN. A change of insulator within one group's values was 0.63 eV off, against 1.03 eV for predicting no change, but among the metal oxides alone it was hardly better than predicting no change. Barriers for electrons failed the same check (1.6 eV off, no better than no change), and oxynitrides, the interface's own dipole and the other properties are unchecked.", "properties": {"barrier for holes": {"bar": "missed, with an error in a change of 0.63 eV, where 0.5 was allowed and predicting no change gives 1.03", "least_change_taken_as_resolved": "0.65 eV"}}, "failed": {"barrier for electrons": "an error in a change of 1.63 eV, against a bar of 0.50 and 1.60 for predicting no change"}}, "known_limit": "Against 12 measured cases on GaN and SiC, ten of this method's conduction edges were within about 0.8 eV, as often high as low. MgO's was about 3 eV too low, and that of an oxide of Al and Ti 1.5 eV too high. So a change in the barrier for electrons between insulators was no better than predicting none.", "caveats": ["By our own rule, a cell is partly crystallised if its cations' strongest Bragg peak is over half a perfect crystal's. Glassy ones have 0.15 to 0.4 of it, and some lie between.", "The hybrid's gaps of these glasses can miss those of real films by about 2 eV either way. Silica's is 9.9 eV against a measured 8.9 (Afanas'ev and Stesmans, 2000), and MgO's barriers on GaN are 2.3 eV for holes and 0.1 for electrons, against a measured 1.2 and 2.8 (Supardan and colleagues, 2019)."], "quench_ps": 13.8, "partly_crystallised": false, "strongest_bragg_peak_of_the_cations": 0.219, "barriers_ev": {"electrons": 1.222, "holes": 1.234}, "r2scan_gap_at_one_k_point_ev": 2.377, "largest_force_left_ev_angstrom": 0.071, "structure_from_learned_potential": {"lattice_angstrom": [[9.567, 5.524, 0.0], [-9.567, 5.524, 0.0], [0.0, 0.0, 45.502]], "sites_fractional": [["Ga", 0.9979, 0.4963, 0.6157], ["Ga", 0.1621, 0.828, 0.6142], ["Ga", 0.0077, 0.0037, 0.6177], ["Ga", 0.1626, 0.331, 0.6163], ["Ga", 0.3315, 0.6628, 0.6173], ["Ga", 0.3348, 0.1656, 0.6149], ["Ga", 0.4946, 0.4927, 0.617], ["Ga", 0.6643, 0.8283, 0.617], ["Ga", 0.4985, 0.9966, 0.6141], ["Ga", 0.6663, 0.3308, 0.6156], ["Ga", 0.8285, 0.6651, 0.6177], ["Ga", 0.8293, 0.1582, 0.617], ["N", 0.1656, 0.6619, 0.6022], ["N", 0.3302, 0.9963, 0.6016], ["N", 0.169, 0.1683, 0.602], ["N", 0.3311, 0.4967, 0.6025], ["N", 0.4987, 0.8281, 0.6024], ["N", 0.5008, 0.3317, 0.6019], ["N", 0.6614, 0.6612, 0.6031], ["N", 0.8337, 0.994, 0.6034], ["N", 0.6659, 0.1639, 0.6019], ["N", 0.8334, 0.5011, 0.6027], ["N", 0.9957, 0.8311, 0.6027], ["N", 0.9943, 0.3277, 0.6026], ["Ga", 0.167, 0.6658, 0.5593], ["Ga", 0.3329, 0.9998, 0.5589], ["Ga", 0.1666, 0.1668, 0.5594], ["Ga", 0.3333, 0.4996, 0.5598], ["Ga", 0.4999, 0.832, 0.5595], ["Ga", 0.5003, 0.3336, 0.5592], ["Ga", 0.6661, 0.6659, 0.5599], ["Ga", 0.8336, 0.9991, 0.5601], ["Ga", 0.6672, 0.1668, 0.5592], ["Ga", 0.8336, 0.5008, 0.5597], ["Ga", 0.9986, 0.8331, 0.5597], ["Ga", 0.9992, 0.3324, 0.5596], ["N", 0.0, 0.5, 0.5455], ["N", 0.1667, 0.8333, 0.5455], ["N", 0.0, 0.0, 0.5455], ["N", 0.1667, 0.3333, 0.5455], ["N", 0.3333, 0.6667, 0.5455], ["N", 0.3333, 0.1667, 0.5455], ["N", 0.5, 0.5, 0.5455], ["N", 0.6667, 0.8333, 0.5455], ["N", 0.5, 0.0, 0.5455], ["N", 0.6667, 0.3333, 0.5455], ["N", 0.8333, 0.6667, 0.5455], ["N", 0.8333, 0.1667, 0.5455], ["Ga", 0.0, 0.5, 0.5025], ["Ga", 0.1667, 0.8333, 0.5025], ["Ga", 0.0, 0.0, 0.5025], ["Ga", 0.1667, 0.3333, 0.5025], ["Ga", 0.3333, 0.6667, 0.5025], ["Ga", 0.3333, 0.1667, 0.5025], ["Ga", 0.5, 0.5, 0.5025], ["Ga", 0.6667, 0.8333, 0.5025], ["Ga", 0.5, 0.0, 0.5025], ["Ga", 0.6667, 0.3333, 0.5025], ["Ga", 0.8333, 0.6667, 0.5025], ["Ga", 0.8333, 0.1667, 0.5025], ["N", 0.1667, 0.6667, 0.4884], ["N", 0.3333, 1.0, 0.4884], ["N", 0.1667, 0.1667, 0.4884], ["N", 0.3333, 0.5, 0.4884], ["N", 0.5, 0.8333, 0.4884], ["N", 0.5, 0.3333, 0.4884], ["N", 0.6667, 0.6667, 0.4884], ["N", 0.8333, 1.0, 0.4884], ["N", 0.6667, 0.1667, 0.4884], ["N", 0.8333, 0.5, 0.4884], ["N", 0.0, 0.8333, 0.4884], ["N", 1.0, 0.3333, 0.4884], ["Ga", 0.1667, 0.6667, 0.4454], ["Ga", 0.3333, 1.0, 0.4454], ["Ga", 0.1667, 0.1667, 0.4454], ["Ga", 0.3333, 0.5, 0.4454], ["Ga", 0.5, 0.8333, 0.4454], ["Ga", 0.5, 0.3333, 0.4454], ["Ga", 0.6667, 0.6667, 0.4454], ["Ga", 0.8333, 1.0, 0.4454], ["Ga", 0.6667, 0.1667, 0.4454], ["Ga", 0.8333, 0.5, 0.4454], ["Ga", 0.0, 0.8333, 0.4454], ["Ga", 1.0, 0.3333, 0.4454], ["N", 0.0, 0.5, 0.4313], ["N", 0.1667, 0.8333, 0.4313], ["N", 0.0, 0.0, 0.4313], ["N", 0.1667, 0.3333, 0.4313], ["N", 0.3333, 0.6667, 0.4313], ["N", 0.3333, 0.1667, 0.4313], ["N", 0.5, 0.5, 0.4313], ["N", 0.6667, 0.8333, 0.4313], ["N", 0.5, 0.0, 0.4313], ["N", 0.6667, 0.3333, 0.4313], ["N", 0.8333, 0.6667, 0.4313], ["N", 0.8333, 0.1667, 0.4313], ["Ga", 0.0, 0.5, 0.3883], ["Ga", 0.1667, 0.8333, 0.3883], ["Ga", 0.0, 0.0, 0.3883], ["Ga", 0.1667, 0.3333, 0.3883], ["Ga", 0.3333, 0.6667, 0.3883], ["Ga", 0.3333, 0.1667, 0.3883], ["Ga", 0.5, 0.5, 0.3883], ["Ga", 0.6667, 0.8333, 0.3883], ["Ga", 0.5, 0.0, 0.3883], ["Ga", 0.6667, 0.3333, 0.3883], ["Ga", 0.8333, 0.6667, 0.3883], ["Ga", 0.8333, 0.1667, 0.3883], ["N", 0.1667, 0.6667, 0.3742], ["N", 0.3333, 1.0, 0.3742], ["N", 0.1667, 0.1667, 0.3742], ["N", 0.3333, 0.5, 0.3742], ["N", 0.5, 0.8333, 0.3742], ["N", 0.5, 0.3333, 0.3742], ["N", 0.6667, 0.6667, 0.3742], ["N", 0.8333, 1.0, 0.3742], ["N", 0.6667, 0.1667, 0.3742], ["N", 0.8333, 0.5, 0.3742], ["N", 0.0, 0.8333, 0.3742], ["N", 1.0, 0.3333, 0.3742], ["H", 0.3333, 1.0, 0.3518], ["H", 0.1667, 0.1667, 0.3518], ["H", 0.3333, 0.5, 0.3518], ["H", 0.5, 0.8333, 0.3518], ["H", 0.6667, 0.6667, 0.3518], ["H", 0.6667, 0.1667, 0.3518], ["H", 0.8333, 0.5, 0.3518], ["H", 0.0, 0.8333, 0.3518], ["H", 1.0, 0.3333, 0.3518], ["Ga", 0.0026, 0.5039, 0.0005], ["Ga", 0.168, 0.8439, 0.999], ["Ga", 0.9994, 0.9957, 0.9991], ["Ga", 0.1596, 0.324, 0.9984], ["Ga", 0.3246, 0.6663, 0.9977], ["Ga", 0.3441, 0.1804, 0.0009], ["Ga", 0.4982, 0.511, 0.9982], ["Ga", 0.6747, 0.8407, 0.9969], ["Ga", 0.4994, 0.0009, 0.0079], ["Ga", 0.6653, 0.335, 0.0015], ["Ga", 0.8263, 0.6581, 0.9991], ["Ga", 0.8307, 0.173, 0.0015], ["N", 0.1671, 0.676, 0.0137], ["N", 0.3361, 0.0079, 0.0149], ["N", 0.1667, 0.1627, 0.0136], ["N", 0.3248, 0.4986, 0.0123], ["N", 0.4999, 0.8316, 0.0119], ["N", 0.5056, 0.3479, 0.0152], ["N", 0.6667, 0.6734, 0.0136], ["N", 0.8363, 0.0055, 0.0133], ["N", 0.6637, 0.1675, 0.0162], ["N", 0.8345, 0.4988, 0.0148], ["N", 0.9948, 0.8287, 0.0134], ["N", 0.0013, 0.3355, 0.0146], ["Ga", 0.1669, 0.668, 0.0566], ["Ga", 0.3318, 0.0009, 0.0581], ["Ga", 0.1661, 0.1662, 0.0567], ["Ga", 0.332, 0.4992, 0.0559], ["Ga", 0.5003, 0.8305, 0.0569], ["Ga", 0.5011, 0.3361, 0.0573], ["Ga", 0.6667, 0.6672, 0.0563], ["Ga", 0.8338, 0.0001, 0.0565], ["Ga", 0.668, 0.1685, 0.0588], ["Ga", 0.834, 0.5005, 0.0572], ["Ga", 0.9988, 0.8322, 0.0564], ["Ga", 0.0012, 0.3341, 0.0571], ["N", 0.0, 0.5, 0.0711], ["N", 0.1667, 0.8333, 0.0711], ["N", 0.0, 0.0, 0.0711], ["N", 0.1667, 0.3333, 0.0711], ["N", 0.3333, 0.6667, 0.0711], ["N", 0.3333, 0.1667, 0.0711], ["N", 0.5, 0.5, 0.0711], ["N", 0.6667, 0.8333, 0.0711], ["N", 0.5, 0.0, 0.0711], ["N", 0.6667, 0.3333, 0.0711], ["N", 0.8333, 0.6667, 0.0711], ["N", 0.8333, 0.1667, 0.0711], ["Ga", 0.0, 0.5, 0.1142], ["Ga", 0.1667, 0.8333, 0.1142], ["Ga", 0.0, 0.0, 0.1142], ["Ga", 0.1667, 0.3333, 0.1142], ["Ga", 0.3333, 0.6667, 0.1142], ["Ga", 0.3333, 0.1667, 0.1142], ["Ga", 0.5, 0.5, 0.1142], ["Ga", 0.6667, 0.8333, 0.1142], ["Ga", 0.5, 0.0, 0.1142], ["Ga", 0.6667, 0.3333, 0.1142], ["Ga", 0.8333, 0.6667, 0.1142], ["Ga", 0.8333, 0.1667, 0.1142], ["N", 0.1667, 0.6667, 0.1282], ["N", 0.3333, 1.0, 0.1282], ["N", 0.1667, 0.1667, 0.1282], ["N", 0.3333, 0.5, 0.1282], ["N", 0.5, 0.8333, 0.1282], ["N", 0.5, 0.3333, 0.1282], ["N", 0.6667, 0.6667, 0.1282], ["N", 0.8333, 1.0, 0.1282], ["N", 0.6667, 0.1667, 0.1282], ["N", 0.8333, 0.5, 0.1282], ["N", 0.0, 0.8333, 0.1282], ["N", 1.0, 0.3333, 0.1282], ["Ga", 0.1667, 0.6667, 0.1712], ["Ga", 0.3333, 1.0, 0.1712], ["Ga", 0.1667, 0.1667, 0.1712], ["Ga", 0.3333, 0.5, 0.1712], ["Ga", 0.5, 0.8333, 0.1712], ["Ga", 0.5, 0.3333, 0.1712], ["Ga", 0.6667, 0.6667, 0.1712], ["Ga", 0.8333, 1.0, 0.1712], ["Ga", 0.6667, 0.1667, 0.1712], ["Ga", 0.8333, 0.5, 0.1712], ["Ga", 0.0, 0.8333, 0.1712], ["Ga", 1.0, 0.3333, 0.1712], ["N", 0.0, 0.5, 0.1853], ["N", 0.1667, 0.8333, 0.1853], ["N", 0.0, 0.0, 0.1853], ["N", 0.1667, 0.3333, 0.1853], ["N", 0.3333, 0.6667, 0.1853], ["N", 0.3333, 0.1667, 0.1853], ["N", 0.5, 0.5, 0.1853], ["N", 0.6667, 0.8333, 0.1853], ["N", 0.5, 0.0, 0.1853], ["N", 0.6667, 0.3333, 0.1853], ["N", 0.8333, 0.6667, 0.1853], ["N", 0.8333, 0.1667, 0.1853], ["Ga", 0.0, 0.5, 0.2283], ["Ga", 0.1667, 0.8333, 0.2283], ["Ga", 0.0, 0.0, 0.2283], ["Ga", 0.1667, 0.3333, 0.2283], ["Ga", 0.3333, 0.6667, 0.2283], ["Ga", 0.3333, 0.1667, 0.2283], ["Ga", 0.5, 0.5, 0.2283], ["Ga", 0.6667, 0.8333, 0.2283], ["Ga", 0.5, 0.0, 0.2283], ["Ga", 0.6667, 0.3333, 0.2283], ["Ga", 0.8333, 0.6667, 0.2283], ["Ga", 0.8333, 0.1667, 0.2283], ["N", 0.1667, 0.6667, 0.2424], ["N", 0.3333, 1.0, 0.2424], ["N", 0.1667, 0.1667, 0.2424], ["N", 0.3333, 0.5, 0.2424], ["N", 0.5, 0.8333, 0.2424], ["N", 0.5, 0.3333, 0.2424], ["N", 0.6667, 0.6667, 0.2424], ["N", 0.8333, 1.0, 0.2424], ["N", 0.6667, 0.1667, 0.2424], ["N", 0.8333, 0.5, 0.2424], ["N", 0.0, 0.8333, 0.2424], ["N", 1.0, 0.3333, 0.2424], ["H", 0.3333, 1.0, 0.2648], ["H", 0.1667, 0.1667, 0.2648], ["H", 0.3333, 0.5, 0.2648], ["H", 0.5, 0.8333, 0.2648], ["H", 0.6667, 0.6667, 0.2648], ["H", 0.6667, 0.1667, 0.2648], ["H", 0.8333, 0.5, 0.2648], ["H", 0.0, 0.8333, 0.2648], ["H", 1.0, 0.3333, 0.2648], ["Y", 0.3134, 0.742, 0.7434], ["Y", 0.916, 0.5805, 0.8736], ["O", 0.1966, 0.9061, 0.9608], ["O", 0.9445, 0.1468, 0.7742], ["O", 0.4113, 0.2871, 0.9004], ["O", 0.4832, 0.4737, 0.6582], ["Y", 0.8063, 0.6448, 0.7451], ["O", 0.4502, 0.6441, 0.7657], ["O", 0.4827, 0.794, 0.7126], ["O", 0.3953, 0.8139, 0.9017], ["Lu", 0.4648, 0.4607, 0.7496], ["O", 0.1562, 0.8184, 0.6548], ["O", 0.3479, 0.1635, 0.6556], ["Y", 0.1196, 0.7955, 0.8099], ["O", 0.3359, 0.5322, 0.9023], ["Y", 0.8332, 0.7814, 0.9312], ["O", 0.6586, 0.1604, 0.7102], ["O", 0.9804, 0.7732, 0.8993], ["O", 0.2331, 0.4472, 0.8464], ["Y", 0.6439, 0.8314, 0.7564], ["Y", 0.8667, 0.8915, 0.6831], ["O", 0.3006, 0.7902, 0.7889], ["Y", 0.417, 0.4418, 0.8675], ["Y", 0.8274, 0.3096, 0.6818], ["Lu", 0.5051, 0.1483, 0.7415], ["O", 0.1528, 0.3326, 0.6567], ["O", 0.1484, 0.1347, 0.7226], ["Lu", 0.7353, 0.6457, 0.8142], ["O", 0.4846, 0.9797, 0.6543], ["O", 0.0147, 0.5022, 0.9604], ["O", 0.9589, 0.8064, 0.7126], ["O", 0.6417, 0.4985, 0.7769], ["O", 0.8175, 0.6688, 0.659], ["Y", 0.2073, 0.7946, 0.9239], ["O", 0.8402, 0.024, 0.854], ["O", 0.7447, 0.4409, 0.9044], ["O", 0.6723, 0.8932, 0.8062], ["O", 0.3054, 0.6712, 0.957], ["Lu", 0.638, 0.8303, 0.8562], ["O", 0.9595, 0.2943, 0.9085], ["O", 0.7927, 0.6189, 0.9596], ["O", 0.5703, 0.6196, 0.8405], ["O", 0.6596, 0.3172, 0.9619], ["Y", 0.5608, 0.4051, 0.9366], ["Lu", 0.488, 0.6414, 0.6842], ["O", 0.7812, 0.9726, 0.7182], ["Y", 0.9161, 0.9909, 0.808], ["O", 0.6797, 0.3393, 0.6558], ["Lu", 0.7912, 0.1511, 0.7473], ["Y", 0.3126, 0.5753, 0.8048], ["O", 0.095, 0.5842, 0.9025], ["O", 0.4494, 0.1581, 0.7843], ["O", 0.3058, 0.4522, 0.7118], ["Y", 0.0173, 0.2231, 0.8663], ["Y", 0.502, 0.9541, 0.8085], ["O", 0.3789, 0.2314, 0.9623], ["Y", 0.6279, 0.9759, 0.6855], ["Lu", 0.6312, 0.4527, 0.6854], ["O", 0.2649, 0.9925, 0.8384], ["Y", 0.4971, 0.7207, 0.9299], ["O", 0.7703, 0.3118, 0.7689], ["Lu", 0.2644, 0.6455, 0.8704], ["Lu", 0.1611, 0.4684, 0.9332], ["O", 0.1046, 0.652, 0.8436], ["Y", 0.1198, 0.9455, 0.743], ["Y", 0.9928, 0.6665, 0.6825], ["O", 0.1337, 0.633, 0.7137], ["O", 0.5775, 0.9962, 0.7608], ["Y", 0.3234, 0.9828, 0.6765], ["O", 0.8239, 0.4946, 0.7111], ["O", 0.476, 0.3074, 0.7172], ["O", 0.0389, 0.0254, 0.6577], ["O", 0.1562, 0.5013, 0.769], ["O", 0.6972, 0.8641, 0.9562], ["O", 0.8097, 0.1872, 0.9621], ["Y", 0.2143, 0.1059, 0.9342], ["O", 0.5919, 0.1332, 0.8384], ["O", 0.6673, 0.7542, 0.8985], ["Y", 0.6439, 0.314, 0.8092], ["O", 0.806, 0.1332, 0.6573], ["O", 0.6576, 0.8169, 0.659], ["O", 0.0576, 0.1028, 0.9], ["O", 0.9743, 0.3249, 0.7199], ["Y", 0.0788, 0.9564, 0.8684], ["Y", 0.1288, 0.2922, 0.7508], ["O", 0.4285, 0.7681, 0.8389], ["O", 0.3274, 0.6423, 0.6578], ["O", 0.125, 0.2831, 0.9578], ["O", 0.6282, 0.6193, 0.7168], ["O", 0.9315, 0.8093, 0.8333], ["O", 0.3025, 0.3494, 0.7813], ["O", 0.0093, 0.6952, 0.7663], ["O", 0.1166, 0.992, 0.7871], ["O", 0.9984, 0.4926, 0.6574], ["O", 0.1099, 0.1363, 0.8369], ["Lu", 0.8369, 0.3685, 0.936], ["O", 0.9931, 0.9813, 0.9575], ["Y", 0.4362, 0.1319, 0.8699], ["Y", 0.9176, 0.1136, 0.9374], ["Y", 0.2567, 0.2528, 0.6836], ["O", 0.4541, 0.2968, 0.8389], ["O", 0.8116, 0.7995, 0.7743], ["O", 0.2563, 0.9923, 0.8999], ["Y", 0.9734, 0.489, 0.7511], ["Lu", 0.1643, 0.493, 0.6842], ["Lu", 0.2847, 0.172, 0.8088], ["O", 0.3171, 0.96, 0.7257], ["O", 0.4975, 0.5445, 0.958], ["O", 0.7853, 0.5034, 0.8327]]}, "structure_after_r2scan": {"lattice_angstrom": [[9.567, 5.524, 0.0], [-9.567, 5.524, 0.0], [0.0, 0.0, 45.502]], "sites_fractional": [["Ga", 0.9984, 0.4954, 0.6158], ["Ga", 0.1624, 0.8271, 0.6143], ["Ga", 0.0074, 0.0019, 0.6177], ["Ga", 0.1627, 0.3296, 0.6166], ["Ga", 0.3319, 0.6617, 0.6175], ["Ga", 0.3347, 0.1645, 0.6151], ["Ga", 0.4949, 0.4917, 0.6173], ["Ga", 0.6645, 0.8275, 0.6172], ["Ga", 0.4984, 0.9956, 0.6145], ["Ga", 0.6665, 0.3298, 0.6159], ["Ga", 0.8283, 0.6637, 0.6179], ["Ga", 0.8292, 0.1567, 0.6171], ["N", 0.1663, 0.661, 0.6023], ["N", 0.3305, 0.9954, 0.6017], ["N", 0.1691, 0.1672, 0.6021], ["N", 0.3313, 0.4955, 0.6027], ["N", 0.499, 0.8276, 0.6027], ["N", 0.5011, 0.3309, 0.602], ["N", 0.6615, 0.6603, 0.6032], ["N", 0.8338, 0.993, 0.6033], ["N", 0.6659, 0.1628, 0.6021], ["N", 0.8336, 0.5001, 0.6027], ["N", 0.9958, 0.8295, 0.6027], ["N", 0.9946, 0.3266, 0.6027], ["Ga", 0.1671, 0.6657, 0.5594], ["Ga", 0.333, 0.9998, 0.559], ["Ga", 0.1667, 0.1668, 0.5595], ["Ga", 0.3332, 0.4994, 0.5599], ["Ga", 0.4999, 0.8319, 0.5597], ["Ga", 0.5004, 0.3336, 0.5594], ["Ga", 0.666, 0.6658, 0.5601], ["Ga", 0.8336, 0.999, 0.5602], ["Ga", 0.6671, 0.1666, 0.5594], ["Ga", 0.8336, 0.5008, 0.5598], ["Ga", 0.9986, 0.8329, 0.5598], ["Ga", 0.9992, 0.3322, 0.5598], ["N", 0.0, 0.5, 0.5455], ["N", 0.1667, 0.8333, 0.5455], ["N", 0.0, 0.0, 0.5455], ["N", 0.1667, 0.3333, 0.5455], ["N", 0.3333, 0.6667, 0.5455], ["N", 0.3333, 0.1667, 0.5455], ["N", 0.5, 0.5, 0.5455], ["N", 0.6667, 0.8333, 0.5455], ["N", 0.5, 0.0, 0.5455], ["N", 0.6667, 0.3333, 0.5455], ["N", 0.8333, 0.6667, 0.5455], ["N", 0.8333, 0.1667, 0.5455], ["Ga", 0.0, 0.5, 0.5025], ["Ga", 0.1667, 0.8333, 0.5025], ["Ga", 0.0, 0.0, 0.5025], ["Ga", 0.1667, 0.3333, 0.5025], ["Ga", 0.3333, 0.6667, 0.5025], ["Ga", 0.3333, 0.1667, 0.5025], ["Ga", 0.5, 0.5, 0.5025], ["Ga", 0.6667, 0.8333, 0.5025], ["Ga", 0.5, 0.0, 0.5025], ["Ga", 0.6667, 0.3333, 0.5025], ["Ga", 0.8333, 0.6667, 0.5025], ["Ga", 0.8333, 0.1667, 0.5025], ["N", 0.1667, 0.6667, 0.4884], ["N", 0.3333, 1.0, 0.4884], ["N", 0.1667, 0.1667, 0.4884], ["N", 0.3333, 0.5, 0.4884], ["N", 0.5, 0.8333, 0.4884], ["N", 0.5, 0.3333, 0.4884], ["N", 0.6667, 0.6667, 0.4884], ["N", 0.8333, 1.0, 0.4884], ["N", 0.6667, 0.1667, 0.4884], ["N", 0.8333, 0.5, 0.4884], ["N", 0.0, 0.8333, 0.4884], ["N", 1.0, 0.3333, 0.4884], ["Ga", 0.1667, 0.6667, 0.4454], ["Ga", 0.3333, 1.0, 0.4454], ["Ga", 0.1667, 0.1667, 0.4454], ["Ga", 0.3333, 0.5, 0.4454], ["Ga", 0.5, 0.8333, 0.4454], ["Ga", 0.5, 0.3333, 0.4454], ["Ga", 0.6667, 0.6667, 0.4454], ["Ga", 0.8333, 1.0, 0.4454], ["Ga", 0.6667, 0.1667, 0.4454], ["Ga", 0.8333, 0.5, 0.4454], ["Ga", 0.0, 0.8333, 0.4454], ["Ga", 1.0, 0.3333, 0.4454], ["N", 0.0, 0.5, 0.4313], ["N", 0.1667, 0.8333, 0.4313], ["N", 0.0, 0.0, 0.4313], ["N", 0.1667, 0.3333, 0.4313], ["N", 0.3333, 0.6667, 0.4313], ["N", 0.3333, 0.1667, 0.4313], ["N", 0.5, 0.5, 0.4313], ["N", 0.6667, 0.8333, 0.4313], ["N", 0.5, 0.0, 0.4313], ["N", 0.6667, 0.3333, 0.4313], ["N", 0.8333, 0.6667, 0.4313], ["N", 0.8333, 0.1667, 0.4313], ["Ga", 0.0, 0.5, 0.3883], ["Ga", 0.1667, 0.8333, 0.3883], ["Ga", 0.0, 0.0, 0.3883], ["Ga", 0.1667, 0.3333, 0.3883], ["Ga", 0.3333, 0.6667, 0.3883], ["Ga", 0.3333, 0.1667, 0.3883], ["Ga", 0.5, 0.5, 0.3883], ["Ga", 0.6667, 0.8333, 0.3883], ["Ga", 0.5, 0.0, 0.3883], ["Ga", 0.6667, 0.3333, 0.3883], ["Ga", 0.8333, 0.6667, 0.3883], ["Ga", 0.8333, 0.1667, 0.3883], ["N", 0.1667, 0.6667, 0.3742], ["N", 0.3333, 1.0, 0.3742], ["N", 0.1667, 0.1667, 0.3742], ["N", 0.3333, 0.5, 0.3742], ["N", 0.5, 0.8333, 0.3742], ["N", 0.5, 0.3333, 0.3742], ["N", 0.6667, 0.6667, 0.3742], ["N", 0.8333, 1.0, 0.3742], ["N", 0.6667, 0.1667, 0.3742], ["N", 0.8333, 0.5, 0.3742], ["N", 0.0, 0.8333, 0.3742], ["N", 1.0, 0.3333, 0.3742], ["H", 0.3333, 1.0, 0.3518], ["H", 0.1667, 0.1667, 0.3518], ["H", 0.3333, 0.5, 0.3518], ["H", 0.5, 0.8333, 0.3518], ["H", 0.6667, 0.6667, 0.3518], ["H", 0.6667, 0.1667, 0.3518], ["H", 0.8333, 0.5, 0.3518], ["H", 0.0, 0.8333, 0.3518], ["H", 1.0, 0.3333, 0.3518], ["Ga", 0.0043, 0.5054, 0.0005], ["Ga", 0.1697, 0.845, 0.9991], ["Ga", 0.0014, 0.9976, 0.9994], ["Ga", 0.1614, 0.326, 0.9987], ["Ga", 0.3265, 0.6673, 0.9979], ["Ga", 0.3458, 0.1819, 0.0008], ["Ga", 0.5004, 0.5126, 0.9982], ["Ga", 0.6765, 0.842, 0.9972], ["Ga", 0.5009, 0.0028, 0.0074], ["Ga", 0.6672, 0.3365, 0.0013], ["Ga", 0.8286, 0.6604, 0.9992], ["Ga", 0.8324, 0.1747, 0.0014], ["N", 0.169, 0.6771, 0.0138], ["N", 0.3377, 0.0094, 0.015], ["N", 0.1687, 0.1647, 0.0137], ["N", 0.3271, 0.5001, 0.0125], ["N", 0.5016, 0.8335, 0.012], ["N", 0.5076, 0.3493, 0.0151], ["N", 0.6686, 0.6747, 0.0138], ["N", 0.8382, 0.0075, 0.0134], ["N", 0.6654, 0.1692, 0.016], ["N", 0.8362, 0.5003, 0.0148], ["N", 0.997, 0.8307, 0.0136], ["N", 0.0027, 0.3371, 0.0147], ["Ga", 0.167, 0.6681, 0.0565], ["Ga", 0.332, 0.001, 0.0579], ["Ga", 0.1664, 0.1664, 0.0566], ["Ga", 0.3323, 0.4993, 0.0559], ["Ga", 0.5005, 0.8308, 0.0568], ["Ga", 0.5014, 0.3364, 0.0572], ["Ga", 0.6669, 0.6673, 0.0563], ["Ga", 0.8341, 0.0005, 0.0564], ["Ga", 0.6681, 0.1686, 0.0585], ["Ga", 0.8342, 0.5007, 0.0571], ["Ga", 0.9989, 0.8324, 0.0564], ["Ga", 0.0012, 0.3343, 0.057], ["N", 0.0, 0.5, 0.0711], ["N", 0.1667, 0.8333, 0.0711], ["N", 0.0, 0.0, 0.0711], ["N", 0.1667, 0.3333, 0.0711], ["N", 0.3333, 0.6667, 0.0711], ["N", 0.3333, 0.1667, 0.0711], ["N", 0.5, 0.5, 0.0711], ["N", 0.6667, 0.8333, 0.0711], ["N", 0.5, 0.0, 0.0711], ["N", 0.6667, 0.3333, 0.0711], ["N", 0.8333, 0.6667, 0.0711], ["N", 0.8333, 0.1667, 0.0711], ["Ga", 0.0, 0.5, 0.1142], ["Ga", 0.1667, 0.8333, 0.1142], ["Ga", 0.0, 0.0, 0.1142], ["Ga", 0.1667, 0.3333, 0.1142], ["Ga", 0.3333, 0.6667, 0.1142], ["Ga", 0.3333, 0.1667, 0.1142], ["Ga", 0.5, 0.5, 0.1142], ["Ga", 0.6667, 0.8333, 0.1142], ["Ga", 0.5, 0.0, 0.1142], ["Ga", 0.6667, 0.3333, 0.1142], ["Ga", 0.8333, 0.6667, 0.1142], ["Ga", 0.8333, 0.1667, 0.1142], ["N", 0.1667, 0.6667, 0.1282], ["N", 0.3333, 1.0, 0.1282], ["N", 0.1667, 0.1667, 0.1282], ["N", 0.3333, 0.5, 0.1282], ["N", 0.5, 0.8333, 0.1282], ["N", 0.5, 0.3333, 0.1282], ["N", 0.6667, 0.6667, 0.1282], ["N", 0.8333, 1.0, 0.1282], ["N", 0.6667, 0.1667, 0.1282], ["N", 0.8333, 0.5, 0.1282], ["N", 0.0, 0.8333, 0.1282], ["N", 1.0, 0.3333, 0.1282], ["Ga", 0.1667, 0.6667, 0.1712], ["Ga", 0.3333, 1.0, 0.1712], ["Ga", 0.1667, 0.1667, 0.1712], ["Ga", 0.3333, 0.5, 0.1712], ["Ga", 0.5, 0.8333, 0.1712], ["Ga", 0.5, 0.3333, 0.1712], ["Ga", 0.6667, 0.6667, 0.1712], ["Ga", 0.8333, 1.0, 0.1712], ["Ga", 0.6667, 0.1667, 0.1712], ["Ga", 0.8333, 0.5, 0.1712], ["Ga", 0.0, 0.8333, 0.1712], ["Ga", 1.0, 0.3333, 0.1712], ["N", 0.0, 0.5, 0.1853], ["N", 0.1667, 0.8333, 0.1853], ["N", 0.0, 0.0, 0.1853], ["N", 0.1667, 0.3333, 0.1853], ["N", 0.3333, 0.6667, 0.1853], ["N", 0.3333, 0.1667, 0.1853], ["N", 0.5, 0.5, 0.1853], ["N", 0.6667, 0.8333, 0.1853], ["N", 0.5, 0.0, 0.1853], ["N", 0.6667, 0.3333, 0.1853], ["N", 0.8333, 0.6667, 0.1853], ["N", 0.8333, 0.1667, 0.1853], ["Ga", 0.0, 0.5, 0.2283], ["Ga", 0.1667, 0.8333, 0.2283], ["Ga", 0.0, 0.0, 0.2283], ["Ga", 0.1667, 0.3333, 0.2283], ["Ga", 0.3333, 0.6667, 0.2283], ["Ga", 0.3333, 0.1667, 0.2283], ["Ga", 0.5, 0.5, 0.2283], ["Ga", 0.6667, 0.8333, 0.2283], ["Ga", 0.5, 0.0, 0.2283], ["Ga", 0.6667, 0.3333, 0.2283], ["Ga", 0.8333, 0.6667, 0.2283], ["Ga", 0.8333, 0.1667, 0.2283], ["N", 0.1667, 0.6667, 0.2424], ["N", 0.3333, 1.0, 0.2424], ["N", 0.1667, 0.1667, 0.2424], ["N", 0.3333, 0.5, 0.2424], ["N", 0.5, 0.8333, 0.2424], ["N", 0.5, 0.3333, 0.2424], ["N", 0.6667, 0.6667, 0.2424], ["N", 0.8333, 1.0, 0.2424], ["N", 0.6667, 0.1667, 0.2424], ["N", 0.8333, 0.5, 0.2424], ["N", 0.0, 0.8333, 0.2424], ["N", 1.0, 0.3333, 0.2424], ["H", 0.3333, 1.0, 0.2648], ["H", 0.1667, 0.1667, 0.2648], ["H", 0.3333, 0.5, 0.2648], ["H", 0.5, 0.8333, 0.2648], ["H", 0.6667, 0.6667, 0.2648], ["H", 0.6667, 0.1667, 0.2648], ["H", 0.8333, 0.5, 0.2648], ["H", 0.0, 0.8333, 0.2648], ["H", 1.0, 0.3333, 0.2648], ["Y", 0.3144, 0.7444, 0.7432], ["Y", 0.9212, 0.5835, 0.8734], ["O", 0.1993, 0.9051, 0.9609], ["O", 0.9482, 0.1484, 0.7746], ["O", 0.4162, 0.2879, 0.8998], ["O", 0.4848, 0.4727, 0.6586], ["Y", 0.8098, 0.6461, 0.7454], ["O", 0.4522, 0.6433, 0.7664], ["O", 0.484, 0.7933, 0.713], ["O", 0.3977, 0.8126, 0.9021], ["Lu", 0.4681, 0.4622, 0.7502], ["O", 0.1578, 0.8176, 0.6548], ["O", 0.3472, 0.1617, 0.6557], ["Y", 0.1221, 0.7958, 0.81], ["O", 0.3417, 0.5321, 0.9025], ["Y", 0.8391, 0.7849, 0.9311], ["O", 0.6611, 0.1599, 0.7104], ["O", 0.9887, 0.7752, 0.8999], ["O", 0.2398, 0.4512, 0.8461], ["Y", 0.6458, 0.8308, 0.7573], ["Y", 0.8664, 0.8902, 0.6836], ["O", 0.3022, 0.7885, 0.789], ["Y", 0.4211, 0.442, 0.8667], ["Y", 0.829, 0.3081, 0.682], ["Lu", 0.5095, 0.1501, 0.7419], ["O", 0.1543, 0.3308, 0.657], ["O", 0.1522, 0.1359, 0.7224], ["Lu", 0.7397, 0.6469, 0.8147], ["O", 0.4839, 0.9796, 0.6547], ["O", 0.0188, 0.5046, 0.9604], ["O", 0.9617, 0.8064, 0.7126], ["O", 0.6443, 0.4995, 0.7774], ["O", 0.817, 0.6659, 0.6592], ["Y", 0.2084, 0.7939, 0.9236], ["O", 0.8456, 0.029, 0.8537], ["O", 0.7497, 0.4471, 0.9044], ["O", 0.6761, 0.8948, 0.8065], ["O", 0.3091, 0.6698, 0.9573], ["Lu", 0.6411, 0.8354, 0.8561], ["O", 0.9643, 0.2949, 0.9087], ["O", 0.7991, 0.6245, 0.9598], ["O", 0.5808, 0.6248, 0.8423], ["O", 0.6645, 0.3218, 0.9616], ["Y", 0.562, 0.4056, 0.9362], ["Lu", 0.4905, 0.6418, 0.6848], ["O", 0.7815, 0.9717, 0.7187], ["Y", 0.9202, 0.9928, 0.8083], ["O", 0.6808, 0.3383, 0.656], ["Lu", 0.7944, 0.1498, 0.7474], ["Y", 0.3113, 0.5829, 0.8047], ["O", 0.0968, 0.5821, 0.9025], ["O", 0.4543, 0.1502, 0.7854], ["O", 0.3087, 0.4544, 0.712], ["Y", 0.0226, 0.2234, 0.8666], ["Y", 0.5029, 0.9582, 0.8083], ["O", 0.3812, 0.2309, 0.9622], ["Y", 0.6281, 0.975, 0.6857], ["Lu", 0.6346, 0.453, 0.6858], ["O", 0.2704, 0.9913, 0.8384], ["Y", 0.5021, 0.7226, 0.93], ["O", 0.7698, 0.3103, 0.7685], ["Lu", 0.2688, 0.6446, 0.8706], ["Lu", 0.1666, 0.4691, 0.9332], ["O", 0.1099, 0.651, 0.8433], ["Y", 0.1215, 0.947, 0.7431], ["Y", 0.9942, 0.6665, 0.6825], ["O", 0.1349, 0.6334, 0.7135], ["O", 0.5804, 0.9954, 0.7609], ["Y", 0.3224, 0.9818, 0.677], ["O", 0.8261, 0.4949, 0.7112], ["O", 0.479, 0.3093, 0.7177], ["O", 0.0363, 0.0196, 0.6575], ["O", 0.1569, 0.5006, 0.7688], ["O", 0.7003, 0.8649, 0.9567], ["O", 0.8128, 0.1895, 0.9619], ["Y", 0.2163, 0.1024, 0.9345], ["O", 0.5978, 0.1346, 0.8391], ["O", 0.6759, 0.7662, 0.8991], ["Y", 0.6482, 0.3148, 0.8096], ["O", 0.8052, 0.1317, 0.6573], ["O", 0.6582, 0.8161, 0.6591], ["O", 0.0595, 0.1001, 0.9004], ["O", 0.9761, 0.3244, 0.7198], ["Y", 0.0857, 0.9573, 0.8686], ["Y", 0.1314, 0.2928, 0.7506], ["O", 0.4312, 0.7716, 0.839], ["O", 0.3292, 0.6418, 0.6581], ["O", 0.1271, 0.2848, 0.9583], ["O", 0.6316, 0.6208, 0.7171], ["O", 0.9368, 0.8092, 0.834], ["O", 0.3046, 0.3422, 0.7804], ["O", 0.0124, 0.6947, 0.7663], ["O", 0.1188, 0.9902, 0.7874], ["O", 0.9994, 0.4919, 0.6573], ["O", 0.1167, 0.1367, 0.8376], ["Lu", 0.8424, 0.3726, 0.9356], ["O", 0.9966, 0.9832, 0.958], ["Y", 0.441, 0.1331, 0.8698], ["Y", 0.9208, 0.1149, 0.9376], ["Y", 0.2643, 0.2578, 0.684], ["O", 0.4596, 0.298, 0.8385], ["O", 0.8166, 0.8009, 0.7748], ["O", 0.2624, 0.9932, 0.9], ["Y", 0.9741, 0.4882, 0.7508], ["Lu", 0.1652, 0.4922, 0.6845], ["Lu", 0.289, 0.171, 0.8086], ["O", 0.3198, 0.9612, 0.7262], ["O", 0.5019, 0.5456, 0.9581], ["O", 0.791, 0.5044, 0.8327]]}, "definitions": "The barrier for holes is the channel's valence edge less the insulator's, and that for electrons is the insulator's conduction edge less the channel's. By our own rule, the glass's valence edge passes over one filled level for every 20 anions, which in oxides usually puts it 0.2 to 0.7 eV under the highest, and with nitrogen can put it further. Its conduction edge passes over up to as many empty levels that are spread over fewer than ten atoms.", "run_times": ["r²SCAN and HSE06 on the channel's crystal (4 atoms): 11 s on 16 vCPUs (Intel Xeon).", "melt, quench and vibrations of the glass with PET-MAD, 6 runs (100 atoms): 2,260 to 3,544 s each on 4 vCPUs (AMD EPYC).", "r²SCAN relaxation of the glass in the DFT code, 6 runs (100 atoms): 144 to 1,182 s each on 16 vCPUs (AMD EPYC, Intel Xeon).", "levels of the glass in the DFT code, once with HSE06 and twice with dielectric-dependent PBE0, 6 runs (100 atoms): 409 to 919 s each on 16 vCPUs (AMD EPYC, Intel Xeon).", "melt and quench of the insulator on the channel with PET-MAD, 10 runs (277 atoms): 638 to 1,367 s each on 16 vCPUs (AMD EPYC, Intel Xeon).", "r²SCAN relaxation of the stack in the DFT code, 10 runs (367 atoms): 310 to 1,149 s each on 16 vCPUs (AMD EPYC, Intel Xeon)."]}